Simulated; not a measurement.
{"material": "Cd(0001) on B-ended TaB₂(0001) (aluminium diboride structure)", "family": "metal films on borides", "design": {"metal": "Cd(0001)", "substrate": "TaB2(0001):B"}, "interface": "Cd(0001) on B-ended TaB₂(0001) (aluminium diboride structure)", "metal_structure": "hcp", "model": "A clean film on a clean face, at 0 K. It is strained to a common cell with at least six of its atoms to a layer, and never to a smaller one or a multiple of that, even where the two lattices match, so it usually meets the face at many different sites. The work of adhesion is the work to part them, or twice the metal's surface energy if that is less. The contact angle follows from it by the Young–Dupré equation.", "method": "r²SCAN+rVV10 with PAW at 450 eV, in the DFT code. The learned potential PET-MAD searched for the face's reconstruction and the film's placing, and DFT relaxed the lowest that it found, with the ceramic's lower half held and the film's outer layers rigid. There is no dipole correction. The metal's surface energy is for the film's own strain, by r²SCAN+rVV10, with its own PAW datasets and a smooth cutoff centred on 390 eV. The crystal was strained in the plane as the film is, and its planes' spacing was relaxed. A slab of eight such planes, with one cell in the plane and so no room to reconstruct, was relaxed, and counted from that crystal. With no strain that method gives 0.46 J/m², against 0.46 at 450 eV in the DFT code. Each material's crystal, the ceramic's surface energy and an insulator's band edges were calculated once beforehand, and aren't among this design's timed runs. The crystals and edges are from the DFT code, and a surface energy whose method isn't given above is from the DFT code.", "check_against_measurements": {"summary": "The work of adhesion was compared with published wetting, mostly read at second hand (Samsonov 1973, Passerone 2006 and 2007, and others). Nearly all is of liquid drops, whose works were divided by 0.78, the median ratio of the liquids' measured tensions to the calculated surface energies. On 18 pairs, changes were 1.21 J/m² off, against 1.36 for predicting none. All 18 were calculated to wet fully, though 13 were measured at over 90°, perhaps on oxidised faces. Each value is then twice the metal's surface energy, whatever the substrate. With one disputed pair, Cu on TiB₂, the method is no better than predicting no change. The height is unchecked. Those pairs are all on TiB₂, ZrB₂ and HfB₂, so the other borides are unchecked, as are films of Sb, Bi and compounds.", "properties": {"work of adhesion": {"bar": "missed, with an error in a change of 1.21 J/m² where at most 0.45 was allowed, and 55% of signs right where 80% were needed", "least_change_taken_as_resolved": "1.3 J/m²"}}}, "caution": "Some of these results are doubtful; see the notes after them.", "work_of_adhesion_J_per_m2": 1.02, "work_to_part_J_per_m2": 1.57, "work_to_part_before_sides_relax_J_per_m2": 1.64, "work_to_part_by_PET_MAD_J_per_m2": 0.78, "given_back_as_sides_relax_J_per_m2": {"film": 0.06, "ceramic": 0.01}, "contact_angle_degrees": 0, "metal_surface_energy_J_per_m2": 0.51, "ceramic_surface_energy_mean_of_both_faces_J_per_m2": 2.98, "first_layer_above_highest_ceramic_atom_angstrom": 2.37, "first_layer_to_nearest_ceramic_atom": {"Cd–B": {"least_angstrom": 2.43, "mean_angstrom": 2.51, "film_atoms": 7, "film_atoms_near_the_least": 7, "near_means_within_angstrom": 0.35}, "Cd–Ta": {"least_angstrom": 4.1, "mean_angstrom": 4.22, "film_atoms": 7, "film_atoms_near_the_least": 7, "near_means_within_angstrom": 0.35}}, "in_the_top_angstrom_of_a_cell_of_the_bare_face": "2 B", "area_angstrom2": 57.7, "film_principal_strains": [0.0395, 0.0395], "angle_as_laid_between_film_shortest_in_plane_bond_and_face_shortest_repeat_degrees": 21.8, "k_mesh": [4, 4, 1], "structure_relaxed_by_PET_MAD": {"cell_angstrom": [[-1.543, 8.018, 0.0], [-6.173, -5.346, 0.0], [0.0, 0.0, 29.428]], "elements": ["B", "B", "B", "B", "B", "B", "B", "B", "B", "B", "B", "B", "B", "B", "Ta", "Ta", "Ta", "Ta", "Ta", "Ta", "Ta", "B", "B", "B", "B", "B", "B", "B", "B", "B", "B", "B", "B", "B", "B", "Ta", "Ta", "Ta", "Ta", "Ta", "Ta", "Ta", "B", "B", "B", "B", "B", "B", "B", "B", "B", "B", "B", "B", "B", "B", "Ta", "Ta", "Ta", "Ta", "Ta", "Ta", "Ta", "Cd", "Cd", "Cd", "Cd", "Cd", "Cd", "Cd", "Cd", "Cd", "Cd", "Cd", "Cd", "Cd", "Cd", "Cd", "Cd", "Cd", "Cd", "Cd", "Cd", "Cd", "Cd", "Cd", "Cd", "Cd", "Cd", "Cd", "Cd"], "positions_angstrom": [[-6.169, -1.78, 13.655], [-4.633, 0.895, 13.653], [-3.081, 3.566, 13.654], [-6.173, 3.562, 13.665], [-3.086, -1.783, 13.66], [-1.542, 0.885, 13.659], [-1.543, 6.23, 13.656], [-4.632, -0.894, 13.651], [-3.085, 1.785, 13.665], [-1.544, 4.454, 13.66], [-4.63, 4.46, 13.656], [-1.544, -0.894, 13.653], [-6.167, -3.569, 13.654], [-6.169, 1.782, 13.662], [-6.173, 0.002, 12.005], [-4.624, 2.678, 12.002], [-3.09, 5.346, 12.002], [-4.634, -2.674, 12.005], [-3.094, 0.006, 11.991], [-1.54, 2.666, 11.993], [-0.007, -0.005, 12.002], [-6.173, -1.78, 10.334], [-4.633, 0.892, 10.333], [-3.088, 3.566, 10.333], [-6.173, 3.564, 10.335], [-3.088, -1.781, 10.334], [-1.543, 0.891, 10.333], [-1.544, 6.237, 10.333], [-4.631, -0.891, 10.333], [-3.088, 1.783, 10.332], [-1.544, 4.455, 10.334], [-4.631, 4.455, 10.333], [-1.544, -0.892, 10.332], [-6.171, -3.564, 10.332], [-6.174, 1.783, 10.334], [-6.172, -0.0, 8.665], [-4.629, 2.673, 8.665], [-3.086, 5.346, 8.665], [-4.629, -2.673, 8.665], [-3.086, -0.0, 8.665], [-1.543, 2.673, 8.665], [0.0, 0.0, 8.665], [-6.174, -1.782, 7.003], [-4.63, 0.89, 7.003], [-3.087, 3.563, 7.003], [-6.174, 3.563, 7.003], [-3.087, -1.782, 7.003], [-1.544, 0.89, 7.003], [-1.544, 6.236, 7.003], [-4.629, -0.89, 7.002], [-3.086, 1.782, 7.002], [-1.542, 4.455, 7.002], [-4.629, 4.455, 7.002], [-1.542, -0.89, 7.002], [-6.172, -3.563, 7.002], [-6.172, 1.782, 7.002], [-6.173, -0.0, 5.5], [-4.63, 2.673, 5.5], [-3.086, 5.345, 5.5], [-4.63, -2.673, 5.5], [-3.086, -0.0, 5.5], [-1.543, 2.673, 5.5], [-0.0, -0.0, 5.5], [-2.503, -0.213, 15.884], [-5.424, -1.336, 16.011], [-2.194, 2.905, 15.909], [-5.017, 1.686, 15.986], [-7.832, 0.579, 16.059], [-4.576, 4.777, 16.061], [-5.859, -4.333, 15.993], [-1.481, 1.224, 18.478], [-4.297, 0.061, 18.504], [-7.197, -1.099, 18.535], [-3.903, 3.096, 18.527], [-6.765, 1.997, 18.552], [-3.442, 6.174, 18.54], [-4.777, -2.976, 18.558], [-2.57, -0.184, 21.142], [-5.436, -1.329, 21.142], [-2.13, 2.871, 21.142], [-4.995, 1.726, 21.142], [-7.861, 0.58, 21.142], [-4.554, 4.78, 21.142], [-5.877, -4.384, 21.142], [-1.468, 1.216, 23.928], [-4.334, 0.071, 23.928], [-7.2, -1.074, 23.928], [-3.893, 3.126, 23.928], [-6.759, 1.98, 23.928], [-3.452, 6.18, 23.928], [-4.775, -2.984, 23.928]]}, "structure_relaxed_by_DFT": {"cell_angstrom": [[-1.543, 8.018, 0.0], [-6.173, -5.346, 0.0], [0.0, 0.0, 29.428]], "elements": ["B", "B", "B", "B", "B", "B", "B", "B", "B", "B", "B", "B", "B", "B", "Ta", "Ta", "Ta", "Ta", "Ta", "Ta", "Ta", "B", "B", "B", "B", "B", "B", "B", "B", "B", "B", "B", "B", "B", "B", "Ta", "Ta", "Ta", "Ta", "Ta", "Ta", "Ta", "B", "B", "B", "B", "B", "B", "B", "B", "B", "B", "B", "B", "B", "B", "Ta", "Ta", "Ta", "Ta", "Ta", "Ta", "Ta", "Cd", "Cd", "Cd", "Cd", "Cd", "Cd", "Cd", "Cd", "Cd", "Cd", "Cd", "Cd", "Cd", "Cd", "Cd", "Cd", "Cd", "Cd", "Cd", "Cd", "Cd", "Cd", "Cd", "Cd", "Cd", "Cd", "Cd", "Cd"], "positions_angstrom": [[-6.17, -1.78, 13.62], [-4.633, 0.899, 13.618], [-3.076, 3.563, 13.628], [-6.177, 3.56, 13.63], [-3.092, -1.778, 13.631], [-1.548, 0.886, 13.626], [-1.544, 6.231, 13.619], [-4.634, -0.894, 13.62], [-3.082, 1.786, 13.629], [-1.541, 4.453, 13.629], [-4.631, 4.46, 13.62], [-1.553, -0.889, 13.629], [-6.17, -3.572, 13.619], [-6.167, 1.785, 13.627], [-6.173, 0.003, 11.975], [-4.621, 2.681, 11.974], [-3.09, 5.348, 11.98], [-4.633, -2.678, 11.977], [-3.098, 0.004, 11.959], [-1.535, 2.667, 11.961], [-0.007, -0.008, 11.973], [-6.174, -1.782, 10.323], [-4.632, 0.892, 10.324], [-3.086, 3.565, 10.325], [-6.173, 3.562, 10.325], [-3.087, -1.782, 10.325], [-1.544, 0.89, 10.326], [-1.544, 6.236, 10.324], [-4.63, -0.891, 10.323], [-3.087, 1.783, 10.325], [-1.544, 4.455, 10.326], [-4.63, 4.455, 10.323], [-1.544, -0.892, 10.325], [-6.172, -3.565, 10.323], [-6.173, 1.783, 10.326], [-6.172, 0.0, 8.665], [-4.629, 2.673, 8.665], [-3.086, 5.346, 8.665], [-4.629, -2.673, 8.665], [-3.086, 0.0, 8.665], [-1.543, 2.673, 8.665], [0.0, 0.0, 8.665], [-6.174, -1.782, 7.003], [-4.63, 0.89, 7.003], [-3.087, 3.563, 7.003], [-6.174, 3.563, 7.003], [-3.087, -1.782, 7.003], [-1.544, 0.89, 7.003], [-1.544, 6.236, 7.003], [-4.629, -0.89, 7.002], [-3.086, 1.782, 7.002], [-1.542, 4.455, 7.002], [-4.629, 4.455, 7.002], [-1.542, -0.89, 7.002], [-6.172, -3.563, 7.002], [-6.172, 1.782, 7.002], [-6.173, -0.0, 5.5], [-4.63, 2.673, 5.5], [-3.086, 5.345, 5.5], [-4.63, -2.673, 5.5], [-3.086, -0.0, 5.5], [-1.543, 2.673, 5.5], [-0.0, -0.0, 5.5], [-2.398, -0.224, 15.991], [-5.431, -1.33, 15.994], [-2.301, 2.912, 15.999], [-5.037, 1.621, 15.993], [-7.821, 0.566, 16.021], [-4.589, 4.788, 16.025], [-5.846, -4.268, 15.999], [-1.468, 1.238, 18.519], [-4.279, 0.044, 18.497], [-7.19, -1.093, 18.511], [-3.948, 3.08, 18.52], [-6.783, 1.997, 18.5], [-3.419, 6.132, 18.518], [-4.765, -2.963, 18.519], [-2.569, -0.184, 21.074], [-5.435, -1.329, 21.074], [-2.128, 2.871, 21.074], [-4.994, 1.726, 21.074], [-7.86, 0.58, 21.074], [-4.553, 4.78, 21.074], [-5.876, -4.384, 21.074], [-1.467, 1.216, 23.86], [-4.333, 0.071, 23.86], [-7.199, -1.074, 23.86], [-3.892, 3.126, 23.86], [-6.758, 1.98, 23.86], [-3.451, 6.18, 23.86], [-4.774, -2.984, 23.86]]}, "work_of_adhesion_is_capped": "The calculated work to part is larger than the metal's own work of cohesion, so the work of adhesion is the latter. The work to part is the interface's, and a margin of under about 0.1 J/m² doesn't settle which would break first.", "notes_on_the_results": {"warnings": ["To fit the cell, the film's area is enlarged by over 5%. The metal's surface energy is that strained film's. The comparison with measurements used unstrained ones, so it doesn't test this one.", "The work to part, the contact angle and any cap on the work of adhesion are the strained film's too. A thick film or a drop would shed the strain, and its values would need a less strained cell."]}, "run_times": ["search of a film's placings with PET-MAD (91 atoms): 29 s on 16 vCPUs (AMD EPYC).", "r²SCAN+rVV10 relaxation of a slab, 5 runs (28 to 91 atoms): 42 to 204 s each on 16 vCPUs (AMD EPYC, Intel Xeon).", "r²SCAN+rVV10 relaxation of a metal's crystal and slab, 2 runs (2 to 8 atoms): 25 to 210 s each on 16 vCPUs (Intel Xeon)."]}